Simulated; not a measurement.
{"formula": "Sr3Au4Ge4", "space_group": "Immm", "property": "orbital make-up of the electronic states", "method": {"name": "r²SCAN, with Löwdin's projections of the states", "program": "our DFT code", "known_error": "In our tests on 61 crystals, our DFT code and VASP agreed within 0.05 eV on a centre and 1 point on a share nine times in ten, but another choice of orbitals often changes a share by 10 to 60% of itself, and typically moves a centre by 0.1 eV, or by 0.3 for an early metal's d and 0.7 for a metal's p."}, "notes": ["Our DFT code projects the states on free atoms' orbitals, made orthogonal by Löwdin's method, and our own script averages over energy, so counts and shares are approximate.", "A shell's centre is the mean energy of the middle 80% of its filled states, over all its element's atoms, and its marks are the means around their 10% and 90% points. Its count includes its share of the bonds, so a formally empty shell has one too.", "Energies are from the Fermi level, and states are counted down to −12 eV, or −17 for Ge 4s and Ge 4p. A shell may have gaps between its marks, so its centre is a mean and needn't be a level. Weight in a distant band can pull a mark far out, and the centre too.", "Densities of states are of both spins, and are converged to about 5%, except beside narrow peaks and in dips. Those at the Fermi level are averaged over about 0.1 eV, so beside a steep edge they take in its tail.", "The rest of the states lies in shells that aren't named, such as most elements' outer s, or in no orbital, as between the atoms. Most metals' empty p shells aren't projected on, so their neighbours' counts and shares take in part of that weight.", "The empty d shell of Sr is projected on for the shares, and not for the counts.", "The d shell of Sr is wide enough to take in part of the neighbours' states, so its weight at the Fermi level can be too high.", "These states are calculated without spin–orbit coupling, which would split Au 5d."], "values": {"filled_shells": {"Au 5d": {"electrons_per_atom": 9.7, "centre_eV": -4.99, "lower_mark_eV": -6.0, "upper_mark_eV": -3.6}, "Ge 4s": {"electrons_per_atom": 1.6, "centre_eV": -8.61, "lower_mark_eV": -10.4, "upper_mark_eV": -2.6}, "Ge 4p": {"electrons_per_atom": 3.4, "centre_eV": -2.83, "lower_mark_eV": -6.2, "upper_mark_eV": -0.4}}, "states_at_the_fermi_level_per_eV_per_atom": 0.44, "mean_states_per_eV_per_atom_in_ranges_from_the_fermi_level": {"−1.5 to 0 eV": 0.46, "−0.3 to 0 eV": 0.43, "0 to 0.3 eV": 0.45, "0 to 1.5 eV": 0.32}, "shares_at_the_fermi_level_percent": {"Ge 4p": 48, "Sr 4d": 28, "Au 5d": 10, "Ge 4s": 3, "the rest": 11}, "states_at_the_fermi_level_per_eV_per_atom_of_its_element": {"Sr 4d": 0.45, "Au 5d": 0.13, "Ge 4s": 0.031, "Ge 4p": 0.57}}, "structure": {"cell": {"a": 4.495, "b": 4.523, "c": 25.472}, "sites": [["Sr", "2a", 0, 0, 0], ["Sr", "4j", 0.5, 0, 0.1492], ["Au", "4i", 0, 0, 0.2494], ["Au", "4j", 0.5, 0, 0.4041], ["Ge", "4i", 0, 0, 0.4514], ["Ge", "4j", 0.5, 0, 0.304]], "relaxed_in": "r²SCAN", "starting_structure": "a calculated one from the Open Quantum Materials Database"}, "ground_state": {"method": "r²SCAN", "program": "our DFT code", "energy_above_hull_meV_per_atom": 0, "magnetic_order": "none"}, "notes_on_the_results": {"notes": ["Within 1.5 eV of the Fermi level the density of states, per eV and atom and averaged over about 0.1 eV, is highest (0.50) at −1.25 eV. It stays above half of that from −2.93 to +0.97 eV, which reaches beyond those 1.5 eV. Within 1.5 eV of the Fermi level it is lowest (0.24) at +1.05 eV."]}, "run_times": {"this_property": ["Our DFT code, r²SCAN single point with density of states, 2 runs (11 atoms, 8×8×8 k-mesh, 15×15×15 k-mesh for the density of states): 56 to 74 s each on 16 vCPUs (AMD EPYC).", "Of these, the runs added for the analysis of the shells (methods run: r²SCAN) used 15 vCPU-minutes.", "Of these, the runs added for the analysis of the Fermi level (methods run: r²SCAN) used 20 vCPU-minutes.", "A calculation may also rest on runs that weren't added for it."]}}